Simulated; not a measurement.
{"material": "amorphous SiO₂/largely crystalline HfO₂ with an oxide layer of 50% Cs and 50% Hg", "family": "dipole layers between amorphous silica and largely crystalline hafnia", "design": {"dopant": "Hg", "codopant": "Cs", "share": 50}, "added_cations_1e14_per_cm2": {"Cs": 3.63, "Hg": 3.63}, "method": "Learned potentials made this structure. NEP89 quenched the two films, and PET-MAD relaxed them, and then, with every mass set to 25 u, melted the middle of the stack at 5000 K, held it at 3200 K for 4.5 ps, cooled it to 1400 K in 9 ps and then to 100 K, and relaxed it. r²SCAN at 500 eV (PAW, Γ point, dipole correction) then relaxed it for up to 12 steps, towards 0.12 eV/Å. Atoms tagged 0 stayed where the potentials put them, and those tagged 2 moved as one body. The undoped stacks' and crystalline oxides' values were calculated beforehand in the DFT code, with the same PAW files. A threshold shift is the vacuum step of a blank, which is the same stack with a layer of HfO₂, less this stack's.", "check_against_measurements": "This method missed its check: for six elements, differences between mean shifts were 0.32 V off, where 0.25 was allowed and predicting no change gives 0.44. That supports a large change's direction, and not its size. The other quantities are unchecked. No measured shift was compared for Cs. No measured shift was compared for Hg.", "limits": "There is no silicon channel, gate metal or fixed charge, and the layer was put at the interface by hand. The potentials have no explicit long-range electrostatics. PET-MAD's energies favour large dipoles more than r²SCAN's do, so it probably exaggerates differences between layers. The slab's free faces can set its gap. The melt's height is fixed by an assumed volume for each oxide, which the added thickness mostly repeats.", "note": "This is one small glass. Its step scatters from glass to glass by 0.6 to 1.2 V, depending on the layer, so only the mean of many is a prediction. A state's shares are as the DFT code divides it among the atoms, and another division would give other shares.", "zero_of_the_shifts": "The blank only adds HfO₂ to HfO₂, which should shift nothing, yet its vacuum step lies 0.26 ± 0.05 V from that of the stack with no layer, for an unknown cause. So the zero of these shifts is unsure by about that much, and those from the blank were mostly more negative than the measured ones.", "threshold_shift_of_all_cells_V": {"mean": -1.656, "standard_error": 0.107, "cells": 99, "mean_from_the_stack_with_no_layer": -1.392}, "r2SCAN": {"vacuum_step_hafnia_less_silica_eV": 0.337, "slab_gap_eV": 1.893, "highest_filled_state_shares": {"Si": 0.0, "O": 0.92, "Hf": 0.05, "Hg": 0.0, "Cs": 0.03}, "lowest_empty_state_shares": {"Si": 0.03, "O": 0.49, "Hf": 0.02, "Hg": 0.42, "Cs": 0.04}, "threshold_shift_V": -1.88, "largest_force_left_eV_per_angstrom": 0.055, "dopants": {"Cs": {"effective_coordination_number": 5.02, "oxygen_bond_angstrom": 3.11, "share_of_its_oxygens_on_Si": 0.37, "share_of_its_oxygens_on_Hf": 0.58}, "Hg": {"effective_coordination_number": 2.13, "oxygen_bond_angstrom": 2.018, "share_of_its_oxygens_on_Si": 0.5, "share_of_its_oxygens_on_Hf": 0.38}}, "Si_O_Si_bridges": 46, "oxygens_on_one_Si": 4, "O_O_bonds": 0}, "structure_from_the_learned_potentials": {"cell_angstrom": [10.5, 10.5, 30.0], "elements": "Si O Si Si Si O O O O Si O O Si O O O O O Si O O Si O O Si Si O Si O Si O O O O Si O O Si O Si O O O Si Si O Si Si Si O Si O O O Si O O O O O O O O Si O O O O O Si O O Hf O Hf O O O O O O Hf O O O Hf Hf O Hf O O Hf Hf Hf O O Hf O Hf O O Hf Hf Hf O Hf O O O Hf O O Hf Hf Hf O O O O O O Hf O O Hf O O O O O O O O O O Hf O O Hf Hf O O O O O Hg Hg O Cs O O Hg O Cs Hg Cs Cs O", "tags": "00001001110001000001110011011001110110111000011011000011100110111100100022121212221221212222211121112112212222112212212112211122222111111211111111111111111111", "positions_angstrom": [[8.664, 9.329, 6.362], [10.185, 8.838, 6.301], [7.684, 6.596, 6.215], [7.259, 2.282, 8.641], [8.862, 8.396, 11.228], [2.057, 10.131, 6.283], [5.978, 1.662, 7.847], [2.824, 5.589, 11.494], [4.751, 7.418, 12.043], [2.788, 2.369, 9.204], [9.453, 3.037, 5.368], [3.985, 9.291, 7.758], [4.941, 5.082, 6.388], [10.23, 0.222, 9.603], [10.035, 4.465, 7.617], [1.264, 8.725, 8.346], [8.048, 9.364, 7.882], [1.68, 3.224, 8.414], [7.469, 8.053, 8.681], [3.355, 9.468, 12.787], [3.62, 7.287, 9.64], [1.84, 9.756, 12.332], [6.226, 5.941, 5.872], [8.746, 0.332, 5.751], [5.266, 4.348, 9.287], [4.072, 6.422, 10.937], [8.416, 2.32, 7.525], [9.053, 0.79, 10.618], [4.147, 3.211, 9.453], [5.539, 1.998, 6.301], [4.389, 0.881, 6.031], [0.526, 6.018, 12.566], [10.2, 8.182, 10.34], [7.758, 1.308, 9.812], [3.386, 0.126, 7.072], [2.243, 1.889, 10.616], [0.638, 4.928, 10.121], [2.026, 5.938, 6.235], [8.637, 9.97, 11.505], [4.742, 9.079, 11.991], [6.764, 3.698, 9.269], [6.88, 1.986, 5.378], [7.811, 8.13, 5.614], [4.512, 8.522, 9.059], [0.859, 4.606, 8.531], [9.41, 1.922, 11.712], [2.292, 2.178, 12.209], [1.22, 8.806, 6.725], [1.32, 4.986, 11.611], [5.24, 5.342, 10.572], [9.922, 4.499, 5.988], [8.8, 5.603, 5.593], [1.813, 5.718, 7.836], [5.887, 7.891, 8.54], [10.465, 7.33, 13.326], [1.365, 3.548, 12.364], [5.892, 9.774, 12.865], [4.932, 5.23, 7.992], [3.539, 5.602, 5.77], [1.822, 9.575, 10.735], [3.685, 2.257, 12.895], [0.9, 5.006, 5.472], [4.756, 9.465, 10.394], [0.627, 9.345, 9.681], [7.681, 7.882, 10.273], [8.986, 7.602, 12.629], [4.967, 3.49, 6.077], [1.839, 7.519, 5.982], [0.848, 8.697, 13.067], [8.409, 1.913, 5.954], [7.998, 6.759, 7.829], [3.024, 1.074, 8.316], [6.242, 5.253, 23.106], [7.354, 3.503, 22.816], [4.572, 10.447, 20.442], [10.075, 0.001, 22.618], [0.836, 1.722, 20.936], [7.684, 1.754, 24.63], [0.773, 0.113, 18.816], [4.875, 1.75, 24.582], [10.074, 3.496, 22.614], [3.578, 0.0, 24.205], [0.761, 8.832, 20.975], [2.105, 10.5, 22.813], [7.355, 0.005, 22.816], [1.982, 8.883, 18.902], [0.99, 1.75, 23.095], [10.347, 6.997, 14.886], [0.992, 8.75, 23.098], [2.433, 8.751, 24.628], [2.433, 1.753, 24.621], [8.83, 3.5, 24.203], [0.992, 5.249, 23.096], [10.06, 3.402, 20.393], [0.678, 3.162, 18.782], [8.314, 3.748, 19.341], [6.243, 8.754, 23.104], [3.54, 5.284, 20.21], [10.021, 7.133, 20.421], [6.067, 5.242, 20.93], [4.826, 0.003, 22.622], [4.633, 6.969, 20.538], [7.284, 1.733, 19.487], [8.829, 0.003, 24.205], [7.686, 5.252, 24.632], [2.096, 1.759, 19.096], [10.127, 1.751, 24.574], [4.876, 5.252, 24.58], [2.104, 7.0, 22.814], [6.239, 1.754, 23.105], [8.819, 1.737, 20.809], [3.414, 2.707, 17.699], [3.578, 7.0, 24.206], [3.576, 3.5, 24.205], [9.944, 0.016, 20.435], [10.072, 6.999, 22.614], [4.876, 8.75, 24.578], [2.639, 8.332, 17.22], [2.433, 5.25, 24.626], [3.449, 8.549, 20.337], [5.76, 3.36, 19.096], [8.832, 7.001, 24.206], [7.686, 8.757, 24.631], [8.748, 8.798, 20.65], [4.515, 3.614, 20.611], [3.453, 1.927, 20.585], [4.825, 7.001, 22.621], [10.128, 5.249, 24.571], [4.825, 3.501, 22.622], [2.105, 3.502, 22.809], [10.128, 8.746, 24.574], [9.647, 0.017, 15.248], [8.35, 6.638, 19.317], [5.951, 8.716, 20.999], [5.964, 1.694, 21.029], [7.293, 8.769, 19.254], [0.283, 5.256, 20.906], [7.354, 7.004, 22.821], [5.299, 3.092, 17.016], [6.93, 5.247, 18.978], [6.026, 10.436, 19.123], [6.144, 4.906, 17.106], [5.474, 2.612, 15.106], [8.49, 0.103, 18.952], [6.876, 1.884, 17.423], [9.065, 7.9, 16.159], [5.489, 1.036, 13.86], [3.291, 0.086, 18.871], [2.232, 0.301, 15.75], [1.463, 0.788, 12.774], [7.601, 8.654, 17.228], [8.206, 0.781, 16.415], [5.806, 7.093, 18.933], [6.954, 4.406, 12.903], [9.485, 1.034, 13.539], [5.085, 7.626, 16.032], [1.588, 5.406, 17.13], [0.53, 7.441, 18.791]]}, "structure_after_r2SCAN": {"cell_angstrom": [10.5, 10.5, 30.0], "elements": "Si O Si Si Si O O O O Si O O Si O O O O O Si O O Si O O Si Si O Si O Si O O O O Si O O Si O Si O O O Si Si O Si Si Si O Si O O O Si O O O O O O O O Si O O O O O Si O O Hf O Hf O O O O O O Hf O O O Hf Hf O Hf O O Hf Hf Hf O O Hf O Hf O O Hf Hf Hf O Hf O O O Hf O O Hf Hf Hf O O O O O O Hf O O Hf O O O O O O O O O O Hf O O Hf Hf O O O O O Hg Hg O Cs O O Hg O Cs Hg Cs Cs O", "tags": "00001001110001000001110011011001110110111000011011000011100110111100100022121212221221212222211121112112212222112212212112211122222111111211111111111111111111", "positions_angstrom": [[8.664, 9.329, 6.362], [10.185, 8.838, 6.301], [7.684, 6.596, 6.215], [7.259, 2.282, 8.641], [8.878, 8.414, 11.228], [2.057, 10.131, 6.283], [5.978, 1.662, 7.847], [2.845, 5.618, 11.5], [4.799, 7.438, 12.016], [2.796, 2.376, 9.199], [9.453, 3.037, 5.368], [3.985, 9.291, 7.758], [4.941, 5.082, 6.388], [10.23, 0.224, 9.563], [10.035, 4.465, 7.617], [1.264, 8.725, 8.346], [8.048, 9.364, 7.882], [1.68, 3.224, 8.414], [7.469, 8.053, 8.681], [3.394, 9.476, 12.758], [3.62, 7.291, 9.634], [1.879, 9.788, 12.327], [6.226, 5.941, 5.872], [8.746, 0.332, 5.751], [5.276, 4.351, 9.289], [4.092, 6.438, 10.934], [8.416, 2.32, 7.525], [9.074, 0.8, 10.598], [4.162, 3.209, 9.432], [5.539, 1.998, 6.301], [4.389, 0.881, 6.031], [0.541, 6.057, 12.538], [10.212, 8.192, 10.334], [7.761, 1.312, 9.807], [3.386, 0.126, 7.072], [2.252, 1.917, 10.611], [0.658, 4.928, 10.12], [2.026, 5.938, 6.235], [8.658, 9.988, 11.488], [4.78, 9.102, 11.974], [6.774, 3.712, 9.231], [6.88, 1.986, 5.378], [7.811, 8.13, 5.614], [4.512, 8.522, 9.059], [0.859, 4.606, 8.531], [9.478, 1.935, 11.659], [2.354, 2.213, 12.201], [1.22, 8.806, 6.725], [1.34, 5.01, 11.615], [5.246, 5.344, 10.568], [9.922, 4.499, 5.988], [8.8, 5.603, 5.593], [1.813, 5.718, 7.836], [5.887, 7.891, 8.54], [10.497, 7.366, 13.319], [1.423, 3.579, 12.376], [5.936, 9.804, 12.825], [4.932, 5.23, 7.992], [3.539, 5.602, 5.77], [1.83, 9.617, 10.725], [3.774, 2.311, 12.834], [0.9, 5.006, 5.472], [4.771, 9.48, 10.374], [0.634, 9.357, 9.684], [7.696, 7.896, 10.269], [9.009, 7.634, 12.633], [4.967, 3.49, 6.077], [1.839, 7.519, 5.982], [0.871, 8.735, 13.036], [8.409, 1.913, 5.954], [7.998, 6.759, 7.829], [3.024, 1.074, 8.316], [6.41, 5.464, 23.044], [7.522, 3.714, 22.753], [4.748, 10.661, 20.384], [10.244, 0.212, 22.556], [1.004, 1.931, 20.869], [7.853, 1.965, 24.567], [0.925, 0.319, 18.749], [5.044, 1.962, 24.519], [10.242, 3.707, 22.551], [3.746, 0.211, 24.142], [0.933, 9.042, 20.894], [2.274, 10.711, 22.75], [7.524, 0.216, 22.754], [2.135, 9.097, 18.849], [1.159, 1.961, 23.032], [10.415, 7.029, 14.873], [1.16, 8.962, 23.035], [2.602, 8.962, 24.565], [2.601, 1.964, 24.558], [8.998, 3.712, 24.14], [1.16, 5.46, 23.034], [10.223, 3.621, 20.332], [0.83, 3.365, 18.714], [8.479, 3.965, 19.285], [6.411, 8.966, 23.042], [3.725, 5.491, 20.125], [10.193, 7.334, 20.351], [6.247, 5.447, 20.848], [4.994, 0.214, 22.559], [4.809, 7.171, 20.479], [7.466, 1.957, 19.44], [8.998, 0.214, 24.142], [7.855, 5.463, 24.569], [2.24, 1.959, 19.077], [10.296, 1.962, 24.512], [5.045, 5.463, 24.518], [2.273, 7.212, 22.751], [6.408, 1.965, 23.043], [8.989, 1.948, 20.752], [3.582, 2.908, 17.664], [3.747, 7.211, 24.143], [3.744, 3.712, 24.142], [10.108, 0.219, 20.383], [10.241, 7.21, 22.552], [5.044, 8.961, 24.515], [2.791, 8.581, 17.149], [2.601, 5.461, 24.564], [3.626, 8.737, 20.248], [5.937, 3.556, 19.019], [9.0, 7.212, 24.143], [7.854, 8.968, 24.569], [8.915, 8.996, 20.588], [4.692, 3.822, 20.556], [3.619, 2.156, 20.536], [4.993, 7.212, 22.559], [10.296, 5.46, 24.508], [4.993, 3.712, 22.56], [2.273, 3.713, 22.747], [10.296, 8.957, 24.511], [9.815, 0.128, 15.225], [8.516, 6.839, 19.246], [6.125, 8.924, 20.921], [6.131, 1.909, 20.958], [7.459, 8.976, 19.208], [0.456, 5.466, 20.83], [7.522, 7.215, 22.759], [5.453, 3.257, 16.993], [7.091, 5.459, 18.9], [6.184, 10.648, 19.048], [6.287, 5.074, 16.99], [5.541, 2.623, 15.088], [8.653, 0.308, 18.898], [7.093, 2.1, 17.359], [9.193, 8.017, 16.144], [5.578, 1.048, 13.86], [3.446, 0.303, 18.839], [2.387, 0.557, 15.762], [1.547, 0.826, 12.776], [7.757, 8.87, 17.16], [8.4, 0.943, 16.398], [5.974, 7.287, 18.854], [6.696, 4.669, 13.275], [9.576, 1.095, 13.508], [5.216, 7.878, 16.024], [1.876, 5.599, 17.137], [0.682, 7.65, 18.708]]}, "run_times": ["melt and quench of 2 cells with the learned potential PET-MAD, 64 runs (158 atoms): 2,548 to 8,130 s each on 4 vCPUs (AMD EPYC, Intel Xeon).", "r²SCAN relaxation, 119 runs (158 atoms): 164 to 1,508 s each on 16 vCPUs (AMD EPYC, Intel Xeon).", "HSE06 single point, 3 runs (158 atoms): 474 to 675 s each on 16 vCPUs (AMD EPYC)."]}